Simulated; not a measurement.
{"formula": "Ca6Bi2AsP", "space_group": "P2_1/c", "property": "point defect", "of": {"defect": "Pr on Ca's site", "site": ["Ca", "4e", 0.2504, 0.6944, 0.054]}, "method": {"name": "r²SCAN+rVV10 supercell at one k-point, searched from several starting structures in PBEsol, corrected for its size, and set against HSE06's band edges, with the 4f electrons of Pr held in the core, as many as Pr³⁺ has", "program": "VASP 6.6.1, with our DFT code for the band edges and the permittivity, and pydefect 0.10.1 for the correction", "known_error": "This sort of defect wasn't checked systematically, but donors' levels deeper than 0.1 eV were 0.4 eV from measured ones on average, and anion vacancies' 0.6 eV; any level at which the 4f shell of Pr gains or loses an electron is missing, and so is any charge that needs one; formation energies were 0.5 eV off for Schottky and Frenkel pairs, nearly all in halides, and a like calculation of neutral oxygen vacancies was 0.8 eV off."}, "notes": ["Charges from +1 to −3 were calculated, in a supercell of 60 atoms whose images lie 10.9 Å apart. There, at one mean-value k-point, away from Γ, VASP relaxed 22 defect structures with PBEsol, and then, with r²SCAN+rVV10, the best at each charge that the defect held. A relaxation stops, often at its first step in the second functional, once it is predicted to gain under 4 meV more in the first or 8 meV in the second, and that gain is counted. One that runs out of steps may have up to 50 meV left. The size correction (after Kumagai and Oba) uses a static permittivity of 17 to 25 by axis. Of three sites it is on the one that is lowest at a charge of +1, by 0.01 and 0.07 eV in PBEsol. Its other charges were started only there, and on another site its levels may differ.", "The 4f electrons of Pr are held in the core, so any band edge, level or trapping that they would bring is left out.", "Only the nearest neighbours are listed, so longer bonds may be left out.", "The remaining notes are on the crystal's structure and ground state.", "Without spin–orbit coupling, the gap in r²SCAN+rVV10 of a compound of Pb, Bi or Po can be far wider than the real one, as it is in PbTe and Bi₂Te₃.", "With spin–orbit coupling a gap in r²SCAN+rVV10 is usually too narrow, so it needn't be nearer the real one than the gap without."], "caution": "Some of these results are doubtful; see the notes after them.", "values": {"host_band_gap_eV": 1.37, "stable_charges": [1, 0], "further_charges_may_be_stable": true, "transition_levels": [{"charges": "+1/0", "above_valence_band_eV": null, "below_conduction_band_eV": null}], "formation_energy_with_fermi_level_at_valence_band_top_eV": {"+1": -0.11, "0": null, "-1": 2.89}, "formation_energy_with_fermi_level_in_mid_gap_eV": 0.57, "growth_for_these_energies": {"favours_the_defect": "most", "chemical_potentials_from_elements_at_0_K_eV": {"Pr": -1.82, "Ca": -1.17}, "in_equilibrium_with": ["the phases into which the crystal would decompose, in its place", "solid Ca₃BiP from OQMD", "solid Ca₃BiAs from Alexandria", "solid Ca₅Bi₂As (structure by analogy)", "solid Pr₆As₅P from Alexandria"]}, "unpaired_electrons_outside_4f_shells": {"+1": 0, "0": 1}}, "structure": {"cell": {"a": 7.514, "b": 7.875, "c": 13.065, "beta": 125.12}, "sites": [["Ca", "4e", 0.1447, 0.0444, 0.2525], ["Ca", "4e", 0.2504, 0.6944, 0.054], ["Ca", "4e", 0.3635, 0.1993, 0.0547], ["Bi", "4e", 0.2678, 0.0653, 0.7499], ["As", "2a", 0, 0, 0], ["P", "2d", 0.5, 0, 0.5]], "relaxed_in": "r²SCAN+rVV10", "starting_structure": "a calculated one from the Alexandria database"}, "ground_state": {"method": "r²SCAN+rVV10", "program": "our DFT code", "energy_above_hull_meV_per_atom": 6, "magnetic_order": "none"}, "notes_on_the_results": {"notes": ["Aligned by the mean electrostatic potential, HSE06's valence-band top lies 0.14 eV below r²SCAN+rVV10's, and its conduction-band bottom 0.06 eV below r²SCAN+rVV10's, whose gap is 1.28 eV with the supercell's settings. These values leave out spin–orbit coupling, which narrows the ground state's gap by 0.28 eV. Unless it is said below, a deep level stays put while those edges move, so its depth changes by that edge's shift.", "It isn't known whether the defect can turn negative.", "At a charge of +1, it has 1 P at 2.81 Å, 1 As at 2.91 Å and 3 Bi at 3.17 to 3.60 Å, where Ca had 1 P at 2.81 Å, 1 As at 2.88 Å and 3 Bi at 3.22 to 3.76 Å. At a charge of 0 the defect has the localised electron. 40% of its orbital is on one Pr, with 6% on one Ca, 4.3 Å away. The Pr's bond to P, of 2.81 Å, lengthens by 0.02 Å, its bond to As, of 2.91 Å, lengthens by 0.02 Å, and its 3 bonds to Bi, of 3.17 to 3.60 Å, change by between −0.02 and +0.08 Å. Farther out, one Ca at 4.40 Å moves most, by 0.11 Å.", "These energies put the crystal 6 meV per atom above its competing phases of other formulas, which is within the functional's error, so it is taken as level with them, which narrows the chemical potentials' range or fixes them.", "These further numbers aren't settled. The distortion that traps the electron costs 0.17 eV, so that its light would peak at 1.06 eV.", "At a charge of 0 the electron is loosely trapped. In our tests such ones came out up to 1.1 eV deeper than in HSE06, so that charge's energy and levels aren't settled.", "These numbers aren't settled, and are only for information. With the Fermi level at the valence-band top, the formation energy came out at 1.12 eV at a charge of 0. A localised carrier's energy is from an orbital of the distorted cell without it, and moves with its band edge from r²SCAN to HSE06. Counted from the valence-band top, the runs put the level (+1/0) at 1.23 eV.", "With the Fermi level at the valence-band top, the formation energy is 6.58 eV at a charge of −3. By these runs that charge is never stable, and in a larger cell the defect may not keep it.", "With the Fermi level less than 0.11 eV above the valence-band top its energy is below zero, so it would form until it had pushed the Fermi level back."]}, "run_times": {"this_property": ["Our DFT code, r²SCAN single point (20 atoms, 18 k-points): 19 s on 4 vCPUs (AMD EPYC).", "Our DFT code, r²SCAN single point (20 atoms, 72 k-points): 20 s on 16 vCPUs (AMD EPYC).", "Our DFT code, r²SCAN single point with band energies (20 atoms, 18 k-points, bands at 53 k-points): 23 s on 16 vCPUs (AMD EPYC).", "Our DFT code, r²SCAN single point with band energies (20 atoms, 18 k-points, bands at 5 k-points): 26 s on 4 vCPUs (AMD EPYC).", "Our DFT code, HSE06 single point (20 atoms, 24 k-points): 3.4 min on 32 vCPUs (Intel Xeon).", "Our DFT code, r²SCAN single point with band energies (20 atoms, 36 k-points, bands at 4 k-points): 7 s on 16 vCPUs (AMD EPYC).", "Our DFT code, r²SCAN DFPT Γ-point phonons, permittivity and Born charges with their ground state (20 atoms, 36 k-points, further k-points of its own for the field's response): 4.8 min on 16 vCPUs (Intel Xeon).", "pydefect, finite-size charge corrections, 33 runs: 1 to 3 s each on 4 vCPUs, summing to 71 s.", "Its runs, timed or not, include those on the perfect crystal, and any on an element, but not those behind its hull of competing phases."]}}